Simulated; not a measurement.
{"formula": "Mn2Pt9In", "space_group": "P4/mmm", "property": "electric field gradients and quadrupole couplings", "method": {"name": "r²SCAN", "program": "dft", "known_error": "These runs use the DFT code's usual PAW data, as the ground state did."}, "notes": ["The gradients are for atoms at rest. Vzz is the tensor's principal value of largest size. A coupling is the size of eQVzz/h, for the isotope's tabulated quadrupole moment Q (Stone, IAEA, INDC(NDS)-0833, 2021). A site's number counts its element's sites in the structure's order.", "Spin–orbit coupling is left out, which can move the gradients at and beside Pt and In. In our tests it moved some heavy elements' by next to nothing, and Bi's in Bi₂Se₃ by over half.", "The gradients are those of the magnetic state, whose order, uneven filling of the orbitals or slight distortion can give a site a gradient or an asymmetry that the structure's symmetry forbids. Where it makes a site's atoms differ, the largest is given. An NQR line leaves out the hyperfine field of that order, which would split it.", "The remaining notes are on the crystal's structure and ground state.", "r²SCAN can give a metal moments that are too large, or that the real one lacks, and can choose the wrong order."], "caution": "Some of these results are doubtful; see the notes after them.", "values": {"sites": {"Mn": {"Vzz_1e21_V_per_m2": -0.31, "asymmetry": 0.0, "isotope": "55Mn", "quadrupole_coupling_size_MHz": 2.45, "highest_NQR_line_MHz": 0.735}, "Pt1": {"Vzz_1e21_V_per_m2": -9.5, "asymmetry": 0.0, "Vzz_axis": "along c"}, "Pt2": {"Vzz_1e21_V_per_m2": -3.52, "asymmetry": 0.18, "Vzz_axis": "at right angles to c"}, "Pt3": {"Vzz_1e21_V_per_m2": -4.22, "asymmetry": 0.0, "Vzz_axis": "along c"}, "Pt4": {"Vzz_1e21_V_per_m2": -7.65, "asymmetry": 0.18, "Vzz_axis": "at right angles to c"}, "In": {"Vzz_1e21_V_per_m2": 1.4, "asymmetry": 0.0, "isotope": "115In", "quadrupole_coupling_size_MHz": 26.1, "highest_NQR_line_MHz": 4.36}}}, "structure": {"cell": {"a": 3.946, "c": 11.839}, "sites": [["Mn", "2g", 0, 0, 0.3359], ["Pt", "1c", 0.5, 0.5, 0], ["Pt", "2e", 0, 0.5, 0.5], ["Pt", "2h", 0.5, 0.5, 0.3365], ["Pt", "4i", 0, 0.5, 0.1741], ["In", "1a", 0, 0, 0]], "relaxed_in": "r²SCAN", "starting_structure": "a calculated one from the Alexandria database"}, "ground_state": {"method": "r²SCAN", "program": "dft", "energy_above_hull_meV_per_atom": 4, "magnetic_order": "ferromagnetic"}, "notes_on_the_results": {"notes": ["At Pt2, a coarser mesh of k-points changes the gradient by 7%.", "By Löwdin's projections in the DFT code, Pt1's d orbitals hold 9.06 electrons, and dxy + dx²−y² − (dxz + dyz)/2 − dz² is +0.04, with z along the axis of Vzz; Pt3's d orbitals hold 9.00 electrons, and dxy + dx²−y² − (dxz + dyz)/2 − dz² is +0.09, with z along the axis of Vzz; Pt4's d orbitals hold 9.02 electrons, and dxy + dx²−y² − (dxz + dyz)/2 − dz² is +0.07, with z along the axis of Vzz. These counts move charge from anions to cations, so they compare only between sites with like neighbours, and to about 0.03 electron. A positive imbalance makes Vzz more positive, but uneven p orbitals, which aren't counted, often outweigh it.", "The gradient at Pt1, Pt2, Pt3 and Pt4 is what is left of large parts that cancel.", "At Mn and In, a coarser mesh of k-points may change the gradient by up to a quarter, or by 0.04 × 10²¹ V/m² where it is small.", "We haven't compared a gradient at Pt1, Pt2, Pt3 and Pt4 with measurement, so the known error doesn't cover it."]}, "run_times": {"this_property": ["r²SCAN single point with electric field gradients (12 atoms, 1,014 k-points, spin-polarised): 43 s on 16 vCPUs (Intel Xeon).", "r²SCAN single point with electric field gradients on a coarser k-mesh as a check (12 atoms, 486 k-points, spin-polarised): 3.0 min on 4 vCPUs (Intel Xeon).", "r²SCAN single point (12 atoms, 648 k-points, spin-polarised): 41 s on 16 vCPUs (AMD EPYC).", "Together these used 34 vCPU-minutes."]}}